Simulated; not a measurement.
{"formula": "Cu3NbTe4", "space_group": "P-43m", "property": "large polarons", "method": {"name": "r²SCAN+rVV10, by Fröhlich's model and Feynman's solution of it, from the band masses, the Born charges and the vibrations at Γ, with the response to a field in r²SCAN", "program": "dft", "known_error": "In our tests on six simple semiconductors and halides, the electrons' coupling lay within 20% of the value that follows from measurements in five (listed by Devreese, arXiv:cond-mat/0004497) and was half of it in CuCl (whose measured phonon we took from memory), and holes, edges of d or f bands and compounds of Pb, Bi or Po weren't tested."}, "notes": ["Spin–orbit coupling is left out. Where the edge is made of the p, d or f levels of Te, it can change a mass severalfold, and the other values change with the mass.", "Masses are in electron masses, at the polar phonons' energy from each band edge, and α is the Fröhlich coupling. The model leaves out short-range forces, which can trap a carrier whatever its α.", "The remaining notes are on the crystal's structure and ground state.", "r²SCAN+rVV10 puts Cu's and Ag's filled d levels too high, so such a compound's gap is typically 0.6 to 1.1 eV too narrow, and can close."], "caution": "Some of these results are doubtful; see the notes after them.", "structure": {"cell": {"a": 5.905}, "sites": [["Cu", "3c", 0, 0.5, 0.5], ["Nb", "1b", 0.5, 0.5, 0.5], ["Te", "4e", 0.2407, 0.2407, 0.2407]], "relaxed_in": "r²SCAN+rVV10", "starting_structure": "a calculated one from the Materials Project"}, "values": {"electron_frohlich_coupling": 0.113, "electron_polaron_binding_meV": 2.0, "electron_polaron_mass_m_e": 1.0, "hole_frohlich_coupling": 0.077, "hole_polaron_binding_meV": 1.3, "hole_polaron_mass_m_e": 0.54, "mean_longitudinal_polar_phonon_meV": 17}, "ground_state": {"method": "r²SCAN+rVV10", "program": "dft", "energy_above_hull_meV_per_atom": 0, "magnetic_order": "none"}, "notes_on_the_results": {"notes": ["ε∞ is 9.43 and ε₀ is 9.79, and 1/ε∞ − 1/ε₀, as a mean over directions, is 0.00389. The longitudinal polar modes that screen most lie between 13 and 33 meV.", "Electrons, at X: the conductivity mass is 0.99, and α uses ⟨√m⟩² = 1.0. Summed over the polar modes, α is 0.11, and with a mean phonon of 17 meV the length √(ħ/2mω) is 14.5 Å. The polaron is bound by 2.0 meV, and its mass is 1.0.", "Holes, at R: the conductivity mass is 0.53, and α uses ⟨√m⟩² = 0.48, over 3 bands. Summed over the polar modes, α is 0.08, and with a mean phonon of 17 meV the length √(ħ/2mω) is 21.3 Å. The polaron is bound by 1.3 meV, and its mass is 0.54. By direction and band, the masses run from about 0.30 to 1.3 or more, so one mass stands for them only roughly.", "With so narrow a calculated gap, ε∞ and a light band's mass can be far off, and the polarons' values with them."]}, "run_times": {"this_property": ["r²SCAN+rVV10 finite-difference Γ-point phonons with their ground state (8 atoms, 5×5×5 k-mesh): 49 s on 16 vCPUs (AMD EPYC).", "r²SCAN DFPT permittivity and Born charges with their ground state (8 atoms, 5×5×5 k-mesh, 10×10×10 k-mesh for the field's response in a reduced basis): 4.5 min on 4 vCPUs (AMD EPYC).", "r²SCAN+rVV10 single point with band energies, 3 runs (8 atoms, 54 k-points): from 22 s (bands at 9 k-points) to 47 s (bands at 56 k-points) on 4 vCPUs (AMD EPYC), summing to 1.9 min.", "Together these used 39 vCPU-minutes."]}}